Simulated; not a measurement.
{"formula": "La3IrAg2", "space_group": "Cmmm", "property": "optical response and colour of a metal", "method": {"name": "r²SCAN", "program": "dft", "known_error": "In our tests on 21 metals, its reflectance near 633 nm missed the measured one by 4 percentage points in the median, but by 19 to 28 in copper, TiN and AuAl₂, and in an earlier test by 38 in VN."}, "notes": ["The spectrum is that of independent particles, without local fields or spin–orbit coupling. The free electrons' damping isn't calculated, but taken as 0.1 eV. The transitions between bands are smeared by 0.1 eV, and their lifetimes, which would smooth peaks and dips, are left out.", "A reflectance is a flat surface's at normal incidence, and the colour is that of its mirror reflection in daylight. They and ε are means over polarisations. The film is free-standing and has that mean ε, and the sunlight is AM1.5G. The sphere is far smaller than the wavelength, and a value for a range is a mean over photon energy.", "r²SCAN puts the filled d bands of Ag too high, so any transitions from them begin too low, in a true metal by some tenths of an eV. r²SCAN misplaces the f levels of La, so the transitions from or to them are unreliable.", "The lowest plasmon is taken as the first energy at which ε₁ rises through zero with an ε₂ under 2, or under 5 if that zero is sharp. The strongest peak of energy loss can lie far higher. Over 8 eV ε₁ often grazes zero, so the plasmon can be many eV wide, and another zero could have counted. Its energy hasn't been tested against measurement."], "values": {"unscreened_plasma_energy_of_free_electrons_eV": 3.38, "least_unscreened_plasma_energy_over_polarisations_eV": 3.02, "polarisation_of_plasmon_and_onset": "along a", "lowest_plasmon_eV": 11.08, "interband_onset_eV": null, "reflectance_percent": {"450 nm": 49, "550 nm": 52, "633 nm": 49, "650 nm": 49}, "permittivity_at_633_nm": {"ε1": 0.43, "ε2": 15}, "interband_ε2": {"0.5 eV": 77, "0.75 eV": 40, "1 eV": 25, "1.25 eV": 18, "1.5 eV": 16, "2 eV": 15, "3 eV": 10, "5 eV": 7.3}, "colour_CIELAB": {"L*": 77, "a*": -3, "b*": 1, "C*": 3}, "sunlight_absorbed_by_an_opaque_piece_percent": 43, "daylight_through_a_10_nm_film_percent": 28, "width_of_hyperbolic_range_eV": 0.0, "absorption_of_a_small_sphere_in_water_um2_per_um3": {"400 to 700 nm": 19, "700 to 1350 nm": 7.4}, "mean_interband_ε2_from_800_to_2500_nm": 31}, "structure": {"cell": {"a": 5.195, "b": 15.676, "c": 7.637}, "sites": [["La", "4k", 0, 0, 0.2387], ["La", "8n", 0, 0.3212, 0.2215], ["Ir", "4i", 0, 0.1475, 0], ["Ag", "2b", 0.5, 0, 0], ["Ag", "2c", 0.5, 0, 0.5], ["Ag", "4j", 0, 0.1661, 0.5]], "relaxed_in": "r²SCAN", "starting_structure": "a calculated one from the Alexandria database"}, "ground_state": {"method": "r²SCAN", "program": "dft", "energy_above_hull_meV_per_atom": 56, "magnetic_order": "none"}, "notes_on_the_results": {"notes": ["The free electrons' plasma energy is 3.38 eV (4.0 along a, 3.0 along b and 3.0 along c). The plasmon is given for light polarised along a, where the crystal conducts best. That polarisation's ε₁ first rises through zero at 2.03 eV, but with an ε₂ of 15 that is too damped to count as a plasmon. The lowest zero that is sharp, or has little loss, is the plasmon at 11.08 eV.", "For light polarised along a, the ε₂ of the transitions between bands is already over 1 at 0.3 eV, the lowest energy that is looked at, so no onset is given. A clear window, in which it stays under 1 just above the plasmon, is looked for only where the plasmon lies under 5 eV.", "At 633 nm, by axis, ε is −0.76 + 15i along a, −0.41 + 16i along b and 2.5 + 15i along c. Depending on the polarisation, it reflects 50% along a, 51% along b and 46% along c, a contrast of 5 points.", "The absorption of a small sphere of it in water has no strong, clear peak between 0.5 and 5 eV, but rises to 66 μm² per μm³ by 5 eV. The sphere's plasmon needs ε₁ near −3.5 and a small ε₂.", "From 3.73 eV to 4.46 eV, ε₁ is negative for one polarisation and positive for another, and that is the widest of several such stretches. But to count as hyperbolic it has to be larger in size than ε₂ in both, and no such range is 0.05 eV wide. Within that stretch it comes nearest at 4.32 eV, where ε is −0.10 + 8.6i along a, 0.95 + 9.4i along b and −0.80 + 8.2i along c."]}, "run_times": {"this_property": ["r²SCAN single point with independent-particle optics (12 atoms, 192 k-points, 96-point k-mesh for the optics, 259 bands, k·p interpolation between the k-points): 2.2 min on 4 vCPUs (AMD EPYC)."]}}